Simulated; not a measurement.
{"title": "A matched pair for the selective deposition of HfO₂: HfCl₄, with SiMe₃(NMe₂) as the inhibitor, on Cu(111) and on SiOCH", "precursor": "HfCl₄ [hafnium tetrachloride]", "inhibitor": "SiMe₃(NMe₂) [(dimethylamino)trimethylsilane]", "co-reactant": "H₂O [water]", "series": ["Selective deposition: each precursor, after SiMe₃(NMe₂) [(dimethylamino)trimethylsilane], on two surfaces. The first is bare Cu(111), and the second is methylated amorphous SiO₂ (a model of SiOCH), with 2.8 Si–CH₃ and 1.4 OH per nm²", "Selective deposition: HfCl₄ [hafnium tetrachloride], after each inhibitor, on two surfaces. The first is bare Cu(111), and the second is methylated amorphous SiO₂ (a model of SiOCH), with 2.8 Si–CH₃ and 1.4 OH per nm²", "Selective deposition: HfCl₄ [hafnium tetrachloride], after SiMe₃(NMe₂) [(dimethylamino)trimethylsilane], on two surfaces. The first is bare Cu(111), and the second is each member in turn"], "method": "Plane-wave PAW DFT, on periodic slabs. Learned potentials quenched any glass and proposed the poses and paths, and r²SCAN+rVV10 refined the lowest, so it gives the structures, bond lengths and charges. The other functionals' energies are single points on those structures, with hybrids only where the slab has a gap. A lower pose or path may exist, and only a few sorts of first reaction were searched. On a layer those were up to three sorts at what is left of the surface, and one attack on the inhibitor.", "known_errors": "Such calculations failed our test of whether they predict a measured selectivity. A kinetic rule, which we fixed beforehand, turned their energies into a call of growth on one surface, on the other, or with no selectivity. It was right for 22 of 50 published cases (44%), where always saying “no selectivity” is right for 25. Of the 25 selective cases it got 6 and had 3 backwards, and it called 9 of the other 25 selective. Where all the functionals agreed it was right for 19 of 38. On 24 further cases it got 11, as does that same guess. This tests the slabs, the energies and that rule together, and says nothing of any one energy's accuracy. The simpler comparisons of rates that are given here weren't tested themselves, and neither they nor the methods' agreement should be read as a forecast of whether or where a film grows. Each surface is one small, ideal patch, which is taken to stay as it is. A rate is that of the most reactive site that was found, however scarce, so a face with few such sites can seem as reactive as one with many. Steps, grain boundaries, dirt, later reactions, the precursor's decomposition in the gas and the growth of nuclei are left out, so a ratio of first steps' rates isn't a film's selectivity. This method's transition states missed our check against measurements: r²SCAN+rVV10 put 18 of 19, mostly of small molecules on silicon and metals, lower against the gas than experiments do, and was off by 0.38 eV on average (76% of their mean size, or 3.7 decades in a rate at 250 °C), and rev-vdW-DF2 by 0.30 eV (59%). A second check judged r²SCAN+rVV10's mean errors by pass marks that we fixed beforehand. Its measurements are mostly of small molecules, and its desorptions mostly of weakly bound ones, near 200 K. The 55 free-energy barriers to desorption from metals were 22% off, mostly too high, which passes, but is no better than guessing one value for all (rev-vdW-DF2 was 30% off, mostly too low, and misses). Without Au and Ag r²SCAN+rVV10's error is 32%, which would miss. The 31 on bare oxides and graphite were 18% off, which passes (rev-vdW-DF2 was 29% off, and misses). The 20 prefactors of desorption were 1.5 decades off, mostly too high, which only just passes, but is no better than guessing one value for all. The 16 free-energy barriers to a first reaction on metals were 26% off, mostly too low, which misses (rev-vdW-DF2 was 26% off, mostly too low, and misses). The 14 free-energy barriers to a layer's decomposition on metals were 51% off, mostly too high, which misses, and is no better than guessing one value for all (rev-vdW-DF2 was 50% off, and misses). The worst was four times too high, in a perfect layer that left its fragments no free site, and 3 more layers gave no value. The 10 chances that a precursor reacts at a collision were 4.2 decades off, too high in 8, which misses, and is no better than guessing one value for all (rev-vdW-DF2 was 4.0 decades off, too high in 8, and misses). About half of those references are our estimates from the dose that saturates a face, whereas the calculation is for its best site. The 12 chances that H₂ or CH₄ reacts at a collision with a metal were 1.6 decades off, too high in 12, which passes (rev-vdW-DF2 was 1.0 decades off, too high in 10, and passes). The 43 full layers' densities were 27% off, which misses. On metals the outcome was right for 42 of 43 molecules that react on heating, and 18 of 27 that leave whole, which misses. Another 5 of its slowest cases hadn't ended. No rate was checked for a precursor of Mo, Ru or Hf, on a native oxide, or for any precursor on a layer. The SiOCH slab may not be in its lowest form. ", "definitions": "Energies are electronic ones, in eV, with no zero-point term. A binding energy, a top and a reaction energy count from the surface and the molecule apart, and are negative where they lie lower. A reaction's top is its highest saddle, or what stands in for one, and its products may lie higher still. Its barrier is that top above the whole molecule's bound state, as it's given. No barrier was searched between that state and the gas or a path's start, so the desorption barrier is taken as the binding's size. A reaction's values are those of the site where its path was followed, and its product may lie lower at another. A table of the fastest reaction's rates takes each method's own fastest at each temperature. But on a layer each reaction's way in from the gas was followed too, and gives the top where it's the harder step. A layer's loss counts from the intact layer, with any co-reactant apart. It's that of one of the better-held molecules, so a weaker one may go sooner, and the last ones later. A method that has no value for it is given r²SCAN+rVV10's in the fates. Those and the uptakes are a freshly dosed layer's, before any co-reactant. A star marks what is bound to the surface, and ·H a molecule or ligand that has taken up a hydrogen.", "rates": {"about": "Rates are by transition-state theory, from each named method's energies on r²SCAN+rVV10's structures, with a value for each temperature. The spread is the range of the methods' logarithms. rev-vdW-DF2 and optB88-vdW are close kin, so their agreement shows little. Gases are ideal, with their translation, rigid rotation, symmetry number and spin. Calculated vibrations are r²SCAN+rVV10's harmonic ones, of the whole molecule and of the surface's light atoms that it engages. A small imaginary one counts as real, and any under 50 cm⁻¹ is raised to that. Vibrations from the clean face are r²SCAN+rVV10's harmonic ones for the same sort of state without the inhibitor, so they leave out any entropy that crowding takes. Estimated vibrations come from a rule of ours, which turns a gas's rigid motions into soft vibrations and is fitted to calculated ones, so their prefactors are only typical ones. On 919 calculated states, most of them outside that fit, it misses the free energy's thermal part by 12% on average (about 13-fold in a rate at 280 °C), and by far more with bulky ligands, so it's shifted to match a like calculated state where there is one. Every site is taken to cover 0.2 nm², to match the calculated one, to ignore its neighbours and to trap each molecule that strikes it while it's empty. Desorption follows from that by detailed balance. “At once” marks a constant over kT/h, about 10¹³ s⁻¹, where this theory fails and no spread is given. A reaction's rate is how fast an unreacted site is converted for good, if that were its only reaction. A product can fall back until its by-product leaves, or until a further step uses it up, which is assumed to take a second. Only the time that a site spends unreacted is counted, so a rate can exceed that step's. A layer's group that leaves as a molecule counts as lost only once it's in the gas. An H atom that splits off an arriving molecule on a metal is assumed not to return. The rate includes the wait for a molecule, so it can't exceed the collisions, and methods that all reach that limit may still differ on the barrier. Tunnelling, other conformers and a weakly bound molecule's free gliding are left out, so the spread isn't the whole error. These are single steps on an ideal face, and not rates of growth.", "celsius": [150, 250, 350], "pressures_Pa": {"precursor": 10, "inhibitor": 100, "co-reactant": 100}}, "surfaces": {"Cu(111)": {"is": "bare Cu(111)", "work_function_eV": {"r²SCAN+rVV10": 4.93}}, "SiOCH": {"is": "methylated amorphous SiO₂ (a model of SiOCH), with 2.8 Si–CH₃ and 1.4 OH per nm²", "note": "This is one patch of 1.5 nm² of one glass, whose sites differ from each other and from other patches'. It has strained small rings, and hollows about 5 Å deep. Its methyls are all on top, where a real low-k film also has them inside, and often pores.", "slab's_band_edges_from_the_vacuum_eV": {"r²SCAN+rVV10": {"highest_filled": -7.73, "lowest_empty": -1.43}, "HSE06-D3(BJ)": {"highest_filled": -8.57, "lowest_empty": -1.24}}}}, "precursor_on_the_clean_surfaces": {"Cu(111)": {"cell": "0.88 nm², 64 atoms before the gas, 4×4 k-points and 510 eV", "whole_molecule": {"held_by": "4 bonds between its Hf and the face's Cu and 3 bonds between its Cl and the face's Cu", "shortest_distances_Å": {"its Hf to the face's Cu": 2.51, "its Cl to the face's Cu": 2.43}, "its_most_stretched_bond": "Hf–Cl, by 8%", "bader_charge_of_the_bound_molecule_e": -0.3, "binding_energy_eV": {"r²SCAN+rVV10": -1.24, "rev-vdW-DF2": -0.72, "optB88-vdW": -0.78, "spread": "0.52 eV (42%)"}, "vibrations": "calculated", "desorption": {"log10_prefactor_per_second_at_250_C": 16.5, "log10_rate_constant_per_second": {"r²SCAN+rVV10": [3.0, 5.6, 7.4], "rev-vdW-DF2": [9.2, 10.6, 11.6], "optB88-vdW": [8.5, 10.1, 11.1], "spread": [6.2, 5.0, 4.2]}}}, "fastest_reaction_by_r²SCAN+rVV10_at_250_C": {"equation": "HfCl₄ → HfCl₃* + Cl*", "doubts": ["Some of these results are doubtful; see the notes after them."], "sort": "scission of its Hf–Cl bond", "lengths_at_its_top_Å": {"Hf–Cl, parting": 2.95}, "bader_charge_of_the_gas's_atoms_at_its_end_e": -0.21, "barrier_eV": {"r²SCAN+rVV10": 0.13, "rev-vdW-DF2": 0.08, "optB88-vdW": 0.08, "spread": "0.05 eV (38%)"}, "top_eV": {"r²SCAN+rVV10": -1.11, "rev-vdW-DF2": -0.64, "optB88-vdW": -0.7, "spread": "0.47 eV (42%)"}, "reaction_energy_eV": {"r²SCAN+rVV10": -1.19, "rev-vdW-DF2": -0.71, "optB88-vdW": -0.77, "spread": "0.48 eV (40%)"}, "vibrations": "calculated", "log10_prefactor_per_second_at_250_C": 12.8, "notes_on_the_results": {"doubts": ["By r²SCAN+rVV10 at 250 °C its product mostly falls back, so its rate rests on the assumed further step, and would be higher if that is quicker, as when its parts move apart on the metal or one of them desorbs."]}}, "log10_rate_of_the_fastest_reaction_per_site_per_second": {"r²SCAN+rVV10": [0.0, -1.4, -3.1], "rev-vdW-DF2": [-4.6, -6.1, -7.0], "optB88-vdW": [-3.9, -5.5, -6.5], "spread": [4.6, 4.7, 3.9]}}, "SiOCH": {"cell": "1.45 nm², 109 atoms before the gas, 1×1 k-points and 540 eV", "whole_molecule": {"held_by": "2 bonds between its Hf and the face's O and 1 hydrogen bond between its Cl and the face's H", "shortest_distances_Å": {"its Hf to the face's O": 2.38, "its Cl to the face's H": 2.38}, "its_most_stretched_bond": "Hf–Cl, by 6%", "bader_charge_of_the_bound_molecule_e": -0.06, "binding_energy_eV": {"r²SCAN+rVV10": -0.98, "rev-vdW-DF2": -0.8, "optB88-vdW": -1.02, "HSE06-D3(BJ)": -1.08, "ωB97M-V": -1.1, "spread": "0.30 eV (31%)"}, "vibrations": "calculated", "desorption": {"log10_prefactor_per_second_at_250_C": 16.8, "log10_rate_constant_per_second": {"r²SCAN+rVV10": [6.3, 8.3, 9.6], "rev-vdW-DF2": [8.4, 10.0, 11.1], "optB88-vdW": [5.8, 7.9, 9.3], "HSE06-D3(BJ)": [5.1, 7.3, 8.8], "ωB97M-V": [4.9, 7.2, 8.7], "spread": [3.5, 2.8, 2.4]}}}, "fastest_reaction_by_r²SCAN+rVV10_at_250_C": {"equation": "O–H* + HfCl₄ → O–HfCl₃* + HCl", "sort": "exchange of its Cl with the face's O–H", "lengths_at_its_top_Å": {"O–H, parting": 1.35, "H–Cl, forming": 1.45, "Hf–O, forming": 2.02}, "barrier_eV": {"r²SCAN+rVV10": 0.69, "rev-vdW-DF2": 0.59, "optB88-vdW": 0.64, "HSE06-D3(BJ)": 0.69, "ωB97M-V": 0.88, "spread": "0.29 eV (42%)"}, "top_eV": {"r²SCAN+rVV10": -0.29, "rev-vdW-DF2": -0.22, "optB88-vdW": -0.39, "HSE06-D3(BJ)": -0.39, "ωB97M-V": -0.22, "spread": "0.17 eV (59%)"}, "reaction_energy_with_the_by_product_in_the_gas_eV": {"r²SCAN+rVV10": -0.18, "rev-vdW-DF2": -0.17, "optB88-vdW": -0.29, "HSE06-D3(BJ)": -0.32, "ωB97M-V": -0.25, "spread": "0.15 eV (83%)"}, "the_same_with_the_product_settled_to_a_lower_form_which_the_rates_do_not_use_eV": {"r²SCAN+rVV10": -0.28, "rev-vdW-DF2": -0.26, "optB88-vdW": -0.42, "HSE06-D3(BJ)": -0.46, "ωB97M-V": -0.36, "spread": "0.20 eV (71%)"}, "desorption_barrier_of_the_by_product_eV": {"r²SCAN+rVV10": 0.34, "rev-vdW-DF2": 0.27, "optB88-vdW": 0.37, "HSE06-D3(BJ)": 0.33, "ωB97M-V": 0.35, "spread": "0.10 eV (29%)"}, "vibrations": "calculated", "log10_prefactor_per_second_at_250_C": 12.4}, "log10_rate_of_the_fastest_reaction_per_site_per_second": {"r²SCAN+rVV10": [3.4, 2.7, 2.3], "rev-vdW-DF2": [2.7, 2.1, 1.7], "optB88-vdW": [4.0, 3.6, 3.0], "HSE06-D3(BJ)": [4.1, 3.6, 3.1], "ωB97M-V": [2.7, 2.1, 1.7], "spread": [1.4, 1.5, 1.4]}}}, "inhibitor_on_the_clean_surfaces": {"Cu(111)": {"cell": "0.88 nm², 64 atoms before the gas, 4×4 k-points and 510 eV", "whole_molecule": {"held_by": "no bond or hydrogen bond, going by distances", "shortest_distances_Å": {"its N to the face's Cu": 2.36}, "its_most_stretched_bond": "Si–N, by 4%", "bader_charge_of_the_bound_molecule_e": 0.0, "binding_energy_eV": {"r²SCAN+rVV10": -0.93, "rev-vdW-DF2": -0.66, "optB88-vdW": -0.81, "spread": "0.27 eV (29%)"}, "vibrations": "calculated", "desorption": {"log10_prefactor_per_second_at_250_C": 18.0, "log10_rate_constant_per_second": {"r²SCAN+rVV10": [7.8, 9.7, 11.0], "rev-vdW-DF2": [11.0, 12.4, "at once"], "optB88-vdW": [9.2, 10.9, 12.0], "spread": [3.2, 2.7, null]}}}, "fastest_reaction_by_r²SCAN+rVV10_at_250_C": {"equation": "SiMe₃(NMe₂) → C₅H₁₄NSi* + H*, by C–H scission", "doubts": ["Some of these results are doubtful; see the notes after them."], "sort": "scission of one of its C–H bonds", "lengths_at_its_top_Å": {"C–H, parting": 2.1}, "bader_charge_of_the_gas's_atoms_at_its_end_e": -0.26, "barrier_eV": {"r²SCAN+rVV10": 0.96, "rev-vdW-DF2": 0.87, "optB88-vdW": 0.94, "spread": "0.09 eV (9%)"}, "top_eV": {"r²SCAN+rVV10": 0.03, "rev-vdW-DF2": 0.21, "optB88-vdW": 0.13, "spread": "0.18 eV"}, "reaction_energy_eV": {"r²SCAN+rVV10": -0.37, "rev-vdW-DF2": -0.09, "optB88-vdW": -0.17, "spread": "0.28 eV (76%)"}, "vibrations": "calculated", "log10_prefactor_per_second_at_250_C": 13.2, "notes_on_the_results": {"doubts": ["By r²SCAN+rVV10 at 250 °C its H could return within a second, so its rate holds only if that H is carried off."]}}, "log10_rate_of_the_fastest_reaction_per_site_per_second": {"r²SCAN+rVV10": [0.8, 0.7, 0.7], "rev-vdW-DF2": [-1.3, -1.0, -0.8], "optB88-vdW": [-0.3, -0.2, -0.1], "spread": [2.1, 1.7, 1.5]}, "other_reactions": [{"equation": "SiMe₃(NMe₂) → SiMe₃* + NMe₂*", "r²SCAN+rVV10": {"top_eV": 0.87, "reaction_energy_eV": -0.45}}]}, "SiOCH": {"cell": "1.45 nm², 109 atoms before the gas, 1×1 k-points and 540 eV", "whole_molecule": {"held_by": "1 hydrogen bond between its N and the face's H", "shortest_distances_Å": {"its N to the face's H": 1.68}, "bader_charge_of_the_bound_molecule_e": 0.08, "binding_energy_eV": {"r²SCAN+rVV10": -0.84, "rev-vdW-DF2": -0.79, "optB88-vdW": -0.98, "HSE06-D3(BJ)": -0.88, "ωB97M-V": -0.82, "spread": "0.19 eV (23%)"}, "vibrations": "calculated", "desorption": {"log10_prefactor_per_second_at_250_C": 18.2, "log10_rate_constant_per_second": {"r²SCAN+rVV10": [9.3, 11.0, 12.2], "rev-vdW-DF2": [9.9, 11.5, 12.6], "optB88-vdW": [7.6, 9.7, 11.0], "HSE06-D3(BJ)": [8.8, 10.6, 11.8], "ωB97M-V": [9.5, 11.2, 12.3], "spread": [2.3, 1.8, 1.6]}}}, "fastest_reaction_by_r²SCAN+rVV10_at_250_C": {"equation": "O–H* + SiMe₃(NMe₂) → O–SiMe₃* + HNMe₂", "sort": "exchange of its NMe₂ with the face's O–H", "lengths_at_its_top_Å": {"O–H, parting": 1.65, "H–N, forming": 1.05, "Si–O, forming": 2.31}, "barrier_eV": {"r²SCAN+rVV10": 0.56, "rev-vdW-DF2": 0.52, "optB88-vdW": 0.49, "HSE06-D3(BJ)": 0.58, "ωB97M-V": 0.5, "spread": "0.09 eV (16%)"}, "top_eV": {"r²SCAN+rVV10": -0.28, "rev-vdW-DF2": -0.27, "optB88-vdW": -0.49, "HSE06-D3(BJ)": -0.3, "ωB97M-V": -0.32, "spread": "0.22 eV (79%)"}, "reaction_energy_with_the_by_product_in_the_gas_eV": {"r²SCAN+rVV10": -1.0, "rev-vdW-DF2": -0.93, "optB88-vdW": -1.06, "HSE06-D3(BJ)": -1.07, "ωB97M-V": -1.02, "spread": "0.14 eV (14%)"}, "desorption_barrier_of_the_by_product_eV": {"r²SCAN+rVV10": 0.41, "rev-vdW-DF2": 0.4, "optB88-vdW": 0.57, "HSE06-D3(BJ)": 0.46, "ωB97M-V": 0.45, "spread": "0.17 eV (41%)"}, "vibrations": "calculated", "log10_prefactor_per_second_at_250_C": 11.9}, "log10_rate_of_the_fastest_reaction_per_site_per_second": {"r²SCAN+rVV10": [0.6, 0.3, 0.0], "rev-vdW-DF2": [0.5, 0.2, 0.0], "optB88-vdW": [3.0, 2.2, 1.7], "HSE06-D3(BJ)": [0.8, 0.4, 0.2], "ωB97M-V": [1.1, 0.6, 0.4], "spread": [2.5, 2.0, 1.7]}}}, "inhibitor_layers": {"Cu(111)": {"form": "a layer of SiC₅H₁₄N from SiMe₃(NMe₂), held by C–Cu bonds (SiMe₃(NMe₂) → SiC₅H₁₄N* + ½ H₂)", "height_Å": 6.2, "bonds_to_the_face": {"C–Cu": {"for_each_molecule": 1.5, "mean_Å": 2.17}, "N–Cu": {"for_each_molecule": 0.2, "mean_Å": 2.19}}, "share_of_the_face_hidden_from_above": 0.98, "widest_opening_from_above_Å": 0.5, "widest_opening_with_one_missing_Å": 5.2, "energy_of_adding_the_first_eV": {"r²SCAN+rVV10": -0.1, "rev-vdW-DF2": 0.21, "optB88-vdW": 0.15, "spread": "0.31 eV (310%)"}, "notes_on_the_results": {"doubts": ["By r²SCAN+rVV10 this form wouldn't be taken up in 100 s at 100 Pa and then stay for a second, between 100 and 300 °C, so the layer may not form.", "At 200 °C, with the inhibitor at 100 Pa and what it gives off at 0.1 Pa, this layer's free energy is about 2.2 eV a cell above that of the clean face, by r²SCAN+rVV10 and a lone molecule's thermal terms. So it would fill only with more of the inhibitor, or less of that gas."]}}, "SiOCH": {"form": "a layer of SiC₃H₉ from SiMe₃(NMe₂), held by Si–O bonds, in place of some of the face's H (SiMe₃(NMe₂) + H* → SiC₃H₉* + C₂H₇N)", "doubts": ["Some of these results are doubtful; see the notes after them."], "molecules_in_the_cell": 1, "molecules_per_nm2": 0.7, "height_Å": 3.1, "bonds_to_the_face": {"Si–O": {"for_each_molecule": 1.0, "mean_Å": 1.65}}, "share_of_the_face_hidden_from_above": 0.2, "widest_opening_from_above_Å": 10.4, "face's_protons_left_in_the_cell": {"O–H": 1}, "energy_of_adding_the_first_eV": {"r²SCAN+rVV10": -1.0, "rev-vdW-DF2": -0.94, "optB88-vdW": -1.09, "HSE06-D3(BJ)": -1.1, "ωB97M-V": -1.03, "spread": "0.16 eV (16%)"}, "loss_by_H₂O": {"equation": "C₃H₉Si* + H₂O → C₃H₁₀OSi + H*", "top_eV": {"r²SCAN+rVV10": 1.09, "rev-vdW-DF2": 1.06, "optB88-vdW": 1.05, "HSE06-D3(BJ)": 1.21, "ωB97M-V": 1.15, "spread": "0.16 eV (15%)"}, "reaction_energy_with_the_by_product_in_the_gas_eV": {"r²SCAN+rVV10": 0.47, "rev-vdW-DF2": 0.47, "optB88-vdW": 0.61, "HSE06-D3(BJ)": 0.63, "ωB97M-V": 0.54, "spread": "0.16 eV (34%)"}, "vibrations": "calculated", "log10_rate_per_molecule_per_second": {"r²SCAN+rVV10": [-12.8, -10.2, -8.4], "rev-vdW-DF2": [-12.5, -9.9, -8.2], "optB88-vdW": [-12.2, -9.7, -8.0], "HSE06-D3(BJ)": [-14.2, -11.3, -9.4], "ωB97M-V": [-13.4, -10.7, -8.9], "spread": [2.0, 1.6, 1.4]}}, "notes_on_the_results": {"doubts": ["The layer that we call full hides 20% of the face, not counting the face's own groups, and has an opening 10.4 Å wide. One more molecule can be added, and only our criterion on its energy stops the layer there."]}}}, "precursor_on_a_full_layer": {"Cu(111)": "It wasn't calculated, since this layer isn't shown to stay at any of these temperatures, by any of the methods.", "SiOCH": {"cell": "1.45 nm², with 121 atoms in the slab and its layer, 1×1 k-points and a cutoff of 540 eV", "whole_molecule": {"held_by": "no bond or hydrogen bond, going by distances", "shortest_distances_Å": {"its Hf to the face's H": 3.14}, "height_of_its_Hf_above_the_undisturbed_layer's_highest_heavy_atom_Å": -0.6, "bader_charge_of_the_bound_molecule_e": 0.01, "binding_energy_eV": {"r²SCAN+rVV10": -0.45, "rev-vdW-DF2": -0.41, "optB88-vdW": -0.62, "HSE06-D3(BJ)": -0.63, "ωB97M-V": -0.5, "spread": "0.22 eV (49%)"}, "vibrations": "estimated", "desorption": {"log10_rate_constant_per_second": {"r²SCAN+rVV10": [12.4, "at once", "at once"], "rev-vdW-DF2": [12.9, "at once", "at once"], "optB88-vdW": [10.4, 11.6, 12.4], "HSE06-D3(BJ)": [10.3, 11.5, 12.3], "ωB97M-V": [11.9, 12.8, "at once"], "spread": [2.6, null, null]}}}, "fastest_reaction_by_r²SCAN+rVV10_at_250_C": {"equation": "O–H* + HfCl₄ → O–HfCl₃* + HCl", "sort": "exchange of its Cl with the face's O–H", "lengths_at_its_top_Å": {"O–H, parting": 1.4, "H–Cl, forming": 1.43, "Hf–O, forming": 2.02}, "barrier_eV": {"r²SCAN+rVV10": 0.68, "rev-vdW-DF2": 0.71, "optB88-vdW": 0.7, "HSE06-D3(BJ)": 0.77, "ωB97M-V": 0.74, "spread": "0.09 eV (13%)"}, "top_eV": {"r²SCAN+rVV10": 0.23, "rev-vdW-DF2": 0.31, "optB88-vdW": 0.08, "HSE06-D3(BJ)": 0.14, "ωB97M-V": 0.24, "spread": "0.23 eV (100%)"}, "reaction_energy_with_the_by_product_in_the_gas_eV": {"r²SCAN+rVV10": 0.33, "rev-vdW-DF2": 0.36, "optB88-vdW": 0.15, "HSE06-D3(BJ)": 0.16, "ωB97M-V": 0.2, "spread": "0.21 eV (64%)"}, "desorption_barrier_of_the_by_product_eV": {"r²SCAN+rVV10": 0.35, "rev-vdW-DF2": 0.32, "optB88-vdW": 0.39, "HSE06-D3(BJ)": 0.33, "ωB97M-V": 0.35, "spread": "0.07 eV (20%)"}, "vibrations": "calculated and from the clean face and estimated", "log10_prefactor_per_second_at_250_C": 12.7}, "log10_rate_of_the_fastest_reaction_per_site_per_second": {"r²SCAN+rVV10": [-2.1, -1.7, -1.4], "rev-vdW-DF2": [-3.0, -2.4, -2.0], "optB88-vdW": [-0.4, -0.3, -0.2], "HSE06-D3(BJ)": [-1.1, -0.9, -0.7], "ωB97M-V": [-2.2, -1.8, -1.5], "spread": [2.6, 2.1, 1.8]}, "other_reactions": [{"equation": "O–[C₃H₉Si]* + HfCl₄ → O–HfCl₃* + [C₃H₉Si]Cl, where the inhibitor's group is in square brackets", "r²SCAN+rVV10": {"top_eV": 0.9, "reaction_energy_with_the_by_product_in_the_gas_eV": 0.01}}]}}, "precursor_on_a_layer_with_one_molecule_missing": {"Cu(111)": "It wasn't calculated, since this layer isn't shown to stay at any of these temperatures, by any of the methods.", "SiOCH": "The cell holds one molecule, so this is the clean surface."}, "comparison": {"about": "These are calculated steps on ideal slabs, and no forecast of whether or where a film grows, even where the methods agree. A rule that we built on such steps called 22 of 50 published cases of selective deposition rightly (44%), where always saying “no selectivity” gets 25. What follows comes from the same states as the rates above. The precursor's uptake is how often an empty site gains it for at least a second. Where the bound molecule stays that long, every collision is assumed to count, less any that a calculated saddle before that state turns back. Otherwise it's the collisions times the chance of its likeliest reaction that leaves its central atom there. It has a range where a product can fall back or carry that atom off, or where the whole molecule, if it ignored its neighbours, would fill most sites but leaves within a second, as the further step that uses that state up takes a second or no time. Where r²SCAN+rVV10 has a by-product leave within that second, its calculated exit is the further step, and gives no range. By our own criterion the inhibitor stays where a lone molecule takes the layer's form within 100 s at 100 Pa, and then can't return to the gas within a second. A form that loses an H to a metal, or an acidic one to a bare metallic nitride's N or a metal's adsorbed O (whose hop to the metal is assumed), stays instead unless it's over 0.2 eV uphill in free energy, with that H adsorbed or gone as H₂ at 0.1 Pa, and always where we lack the H's energy. The layer is then taken to be complete, unless heat removes one of its molecules, or takes one over the top of a scission on a metal (other than a β hydrogen's), within a second, which may only thin it, and the precursor then has no rate. Nor has it where a form that wouldn't last crosses such a top, or loses one of two fragments other than H, sooner than it returns to the gas. Otherwise, where no form stays the surface is taken to be clean, though a few molecules may still break there, and where only another form does, whose layer wasn't calculated, the precursor has no rate. A layer is full by our own cut-off on what a further molecule gains, and a missing molecule's site is as it was before the inhibitor came. Further bonds, cross-links and reactions of a molecule's leftover ligands are left out, and only a few sorts of loss were searched. A form that has given off a by-product is assumed not to return, though on a hydroxylated oxide it might, by taking a neighbouring OH's proton.", "the_inhibitor's_fate": {"Cu(111)": {"r²SCAN+rVV10": ["doesn't stay", "doesn't stay", "doesn't stay"], "rev-vdW-DF2": ["doesn't stay", "doesn't stay", "doesn't stay"], "optB88-vdW": ["doesn't stay", "doesn't stay", "doesn't stay"]}, "SiOCH": {"note": "These leave out its decomposition, which has no calculated rate.", "r²SCAN+rVV10": ["stays", "stays", "stays"], "rev-vdW-DF2": ["stays", "stays", "stays"], "optB88-vdW": ["stays", "stays", "stays"], "HSE06-D3(BJ)": ["stays", "stays", "stays"], "ωB97M-V": ["stays", "stays", "stays"]}}, "log10_of_the_precursor's_uptake_on_Cu(111)_over_that_on_SiOCH": {"without the inhibitor": {"r²SCAN+rVV10": ["-2.3 to 0.7", "-4.2 to 1.4", "-5.4 to 1.8"], "rev-vdW-DF2": ["-7.3 to 1.5", "-8.1 to 2.0", "-8.7 to 2.3"], "optB88-vdW": ["-8.0 to 0.1", "-9.0 to 0.5", "-9.5 to 1.0"], "spread": [5.7, 4.8, 4.1]}}, "at_250_C": {"the inhibitor": "By r²SCAN+rVV10, on Cu(111) the inhibitor doesn't stay, and on SiOCH it stays. On SiOCH one more molecule would still lower the free energy, by about 0.4 eV, so a real layer may be denser, and may block better. On SiOCH the layer that we call full hides only 20% of the face, not counting any groups of the face's own. On SiOCH no rate is given for the layer's loss by heat.", "without the inhibitor": "By r²SCAN+rVV10, on Cu(111) the precursor is taken up by reacting (HfCl₄ → HfCl₃* + Cl*), at about 10^-1 s⁻¹, or at about 10^4 s⁻¹ if that product, which can fall back, is used up at once. On SiOCH the precursor is taken up by reacting (O–H* + HfCl₄ → O–HfCl₃* + HCl), at about 10^3 s⁻¹. Its calculated uptake is left undecided between the two by all 3 methods."}}, "run_times": {"about": "Measured hours of all the calculations that this pair draws on, most of which other records share. A card is a GPU.", "programs": ["dft", "dft", "PET-MAD-S 1.6.0", "simple-dftd3 1.7"], "r²SCAN+rVV10": {"core_hours": 520.09}, "rev-vdW-DF2": {"core_hours": 49.0}, "optB88-vdW": {"core_hours": 48.32}, "HSE06-D3(BJ)": {"core_hours": 0.48, "card_hours": 0.14}, "ωB97M-V": {"core_hours": 1.34, "card_hours": 0.28}, "searches, and other runs": {"core_hours": 247.18, "card_hours": 0.11}}}